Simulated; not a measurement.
{"material": "amorphous Al₅₆Si₃₀La₁₄ oxide", "nominal_atomic_percent": {"Al": 21.13, "La": 5.28, "O": 62.26, "Si": 11.32}, "how_its_cells_were_made": "The learned potential PET-MAD-S 1.6 cooled 6 melts of about 98 atoms (starting temperature 3600 to 4200 K) at 79 to 92 K/ps, with its pressure corrected to DFT's, to 45% of their starting temperature, and then to 300 K in a few ps. VASP, in r²SCAN+rVV10 without spin, then relaxed each glass's atoms and volume at 0 K. Springs kept the hot anions from pairing. So fast a quench leaves more disorder than a real glass has, and the composition may really crystallise or unmix.", "cell": "Number 6 of 6. One cell's values scatter about the glass's.", "atoms_in_the_cell": {"Al": 21, "La": 5, "O": 61, "Si": 11}, "structure": {"method": "A learned potential's quench, last relaxed in r²SCAN+rVV10 by our DFT code.", "cubic_cell_side_angstrom": 10.61, "positions_angstrom": {"Al": [[2.89, 3.43, 4.47], [9.9, 5.33, 8.72], [3.31, 10.19, 8.0], [9.11, 8.37, 0.52], [6.06, 9.3, 4.5], [5.74, 3.39, 2.95], [7.96, 1.32, 9.37], [4.12, 1.02, 5.36], [1.07, 0.11, 9.69], [1.54, 7.78, 8.62], [7.25, 7.24, 9.23], [6.28, 0.36, 7.21], [3.32, 8.12, 5.92], [3.43, 3.72, 7.21], [9.11, 9.89, 3.46], [7.17, 1.31, 4.55], [1.22, 3.94, 2.53], [3.1, 3.0, 10.38], [9.44, 9.47, 8.16], [5.13, 0.28, 10.13], [3.96, 7.73, 9.94]], "La": [[3.73, 0.43, 2.32], [7.42, 4.23, 6.4], [3.76, 7.0, 3.23], [0.52, 5.93, 5.6], [0.46, 2.45, 7.62]], "O": [[4.32, 8.93, 4.78], [1.54, 3.06, 0.94], [4.41, 6.86, 0.81], [6.46, 9.3, 6.69], [4.21, 9.52, 9.4], [2.54, 8.76, 7.35], [5.36, 5.05, 2.41], [5.44, 7.13, 8.96], [9.64, 4.34, 7.24], [2.68, 3.24, 8.69], [8.15, 0.87, 0.4], [2.16, 8.02, 10.34], [8.22, 9.26, 1.88], [7.74, 3.08, 9.29], [3.14, 6.63, 8.64], [5.47, 0.55, 4.29], [6.78, 3.18, 4.37], [0.45, 9.28, 8.83], [1.35, 2.56, 3.71], [7.68, 10.1, 4.55], [2.42, 4.85, 3.47], [0.39, 6.55, 8.1], [6.02, 4.88, 10.37], [3.95, 2.71, 5.82], [0.03, 9.12, 0.92], [2.06, 4.15, 6.12], [0.15, 0.03, 3.46], [2.05, 10.51, 0.53], [3.63, 4.43, 0.51], [4.49, 6.89, 6.35], [8.2, 5.63, 9.29], [2.09, 0.69, 8.4], [8.55, 8.53, 9.39], [2.14, 7.3, 4.96], [5.85, 8.5, 2.86], [6.34, 0.67, 8.94], [0.12, 1.55, 9.91], [8.29, 4.52, 0.98], [9.68, 6.72, 0.65], [2.55, 8.73, 2.25], [4.87, 4.71, 7.6], [9.01, 0.55, 8.22], [4.11, 2.67, 3.25], [7.12, 7.64, 4.93], [2.58, 0.57, 4.57], [8.36, 1.2, 3.14], [6.71, 2.58, 1.71], [5.7, 10.11, 0.98], [10.45, 5.0, 2.53], [6.96, 7.74, 0.39], [10.47, 4.09, 9.84], [4.48, 0.35, 6.95], [9.08, 8.65, 6.68], [9.67, 2.58, 1.47], [8.83, 5.78, 5.1], [7.08, 1.63, 6.34], [0.27, 1.32, 5.76], [9.54, 8.15, 3.93], [7.32, 6.86, 7.41], [8.07, 6.33, 2.71], [4.11, 1.58, 0.11]], "Si": [[9.19, 5.64, 1.72], [4.9, 5.29, 0.86], [8.44, 7.0, 4.11], [8.17, 1.85, 1.68], [0.05, 2.85, 0.24], [7.54, 4.41, 10.19], [1.61, 8.99, 0.98], [0.98, 1.04, 4.37], [7.57, 8.13, 6.48], [4.56, 6.3, 7.83], [6.65, 8.87, 1.51]]}}, "density": {"method": "The volume that VASP's r²SCAN+rVV10 gave after the learned potential's quench.", "known_error": "It was 4% from the measured density (root mean square) in 45 oxide glasses and dense films.", "g_per_cm3": 3.54}, "thermal_conductivity": {"method": "Calculated by the harmonic theory of Allen and Feldman, in r²SCAN+rVV10 without spin, by our plane-wave PAW DFT code. That relaxed the cell's atoms again at its volume, to 0.003 eV/Å, and found its force constants by perturbation theory, at 500 eV and Γ. They were interpolated to 4×4×4 wavevectors, with the long-ranged forces of the Born charges. A mode's diffusivity sums its couplings to the others by the heat flux, and we gave that sum's delta function a Gaussian's standard deviation of 1.4 meV, which is four spacings of the lower half of the modes. The modes have Bose–Einstein statistics, and the structure is frozen at every temperature. Anharmonicity, the long free paths of sound waves, any electrons' heat and a film's interfaces are left out.", "known_error": "It usually reads low, and it failed its check on films. For about 55 bulk oxide glasses at room temperature, it gave a median 0.8 of the measured value, and 0.65 to 1.1 for eight in ten. About a quarter of those were measured as diffusivities, which we multiplied by our own heat capacities. For 19 oxide and nitride films the median was 0.8 too, but that range was 0.5 to 1.6, and it predicted the changes between one laboratory's films no better than assuming none. In–Zn and In–Ga–Zn oxides read 0.45 to 0.75, and no oxide of Hf or Zr could be checked. Other temperatures are nearly unchecked, and the cold values can be much lower still, as Si₃N₄'s was at 100 K.", "at_300_k_w_per_m_k": 0.992, "along_x_y_and_z_at_300_k_w_per_m_k": [0.987, 0.948, 1.04], "by_temperature_w_per_m_k": {"100 K": 0.415, "150 K": 0.629, "200 K": 0.79, "250 K": 0.907, "300 K": 0.992, "400 K": 1.1, "500 K": 1.17, "600 K": 1.21}}, "dielectric_response": {"method": "Perturbation theory in r²SCAN+rVV10 by our DFT code, on a shifted 2×2×2 mesh, with the ions' part from the harmonic modes at Γ. One soft mode can dominate that part in a cell.", "known_error": "These weren't themselves checked against measurements. In 356 oxide cells both constants were a median 2% above those of a method in VASP, whose static constant erred by about 25% against measured oxides. That one was 1.6 to 1.8 times too high for five of nine films with much La or Zr, and only 0.4 to 0.6 of the four highest measured constants, those of Nb₂O₅, SrTa₂O₆, LaLuO₃ and a bismuth borate.", "electronic_dielectric_constant": 2.88, "static_dielectric_constant": 11.2, "mean_born_charges_e": {"Al": 2.79, "La": 3.96, "O": -1.86, "Si": 3.18}}, "run_times": ["r²SCAN+rVV10 relaxation, perturbation theory with a field and Allen–Feldman sums in our DFT code (98 atoms): 431 s on 16 vCPUs (AMD EPYC)."]}